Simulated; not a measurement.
{"formula": "Rb4La3USe8", "space_group": "R-3m", "property": "relaxed structure and formation energy", "method": {"name": "r²SCAN+rVV10", "program": "dft", "known_error": "On compounds of Pa to Cm in our tests, with or without rVV10, it missed over 50 measured formation enthalpies by 0.07 to 0.08 eV per atom and 147 volumes by 2.2% on average. Its competing phases and elements may have used any of our builds. Put on one zero, their energies agreed within 0.13 meV per atom in nine of ten, but about one magnetic run in fifty ended in another state."}, "notes": ["A learned potential took the relaxation's first steps, and DFT finished it. No distortion of lower symmetry was looked for, except any that an order of spins or orbitals brings, so the crystal may be unstable against one.", "The values with spin–orbit coupling rest on a further run, with no atom moved and the spins started along c. All the others leave it out. With Pa to Cm we haven't tested the coupling's effect on the formation energy against measurement, and it can differ much between functionals and between programs.", "The hull is built from a list of measured and predicted phases of these elements, in the same method. Most of those were relaxed by a learned potential and then loosely by DFT, which in a few left the potential's cell as it was.", "In our tests the cohesive energies of Th to Cm missed by up to 1 eV per atom.", "A label such as Rb1 counts that element's sites, in the structure's order.", "The formation energy is relative to bcc Rb, double hcp La, α-U and trigonal Se.", "Our list of phases has no other structure of this formula, so none was compared.", "A partly filled 5f shell has several states in r²SCAN, and a calculation can end in one that is up to 0.1 eV per atom above the lowest, with another gap and another ranking of the magnetic orders.", "The moments on uranium are the spins alone, without the orbital moment, which opposes the spin and is usually as large or larger. The real moments on uranium, and their order, may be quite different, or they may vanish.", "Uranium has no stable isotope, so this crystal is radioactive.", "Whether the band gap is direct is left open, since the calculated cell, of 32 atoms, is nearly 8 copies of a smaller one, whose bands it folds together. r²SCAN puts the filled 5f levels of uranium too high and the empty ones too low, so the real gap may be much wider than r²SCAN's.", "r²SCAN+rVV10 can choose the wrong magnetic order, or give one to a crystal that really has none."], "caution": "Some of these results are doubtful; see the notes after them.", "values": {"formation_energy_eV_per_atom": -1.969, "energy_above_hull_meV_per_atom": 1, "cohesive_energy_eV_per_atom": 4.7, "band_gap_eV": 0.45, "density_g_per_cm3": 5.08, "volume_Å3_per_atom": 33.25, "magnetic_order": "antiferromagnetic", "kind_of_order_is_decided_in_this_method": false, "net_moment_μB_per_formula_unit": 0.0, "formation_energy_with_spin_orbit_eV_per_atom": -1.961, "band_gap_with_spin_orbit_eV": 0.4, "dimensions_of_bonding": 3, "is_polar": false, "nearest_neighbours_Å": {"U–Se": 2.98, "La–Se": 3.02, "Rb–Se": 3.44}, "neighbours": {"Rb1": "6 Se at 3.48 Å [RbSe₆ octahedron, angles 80 to 100°]", "Rb2": "6 Se (4 at 3.44 and 2 at 3.45 Å) [RbSe₆ octahedron, angles 78 to 102°]", "La": "6 Se (2 at 3.02 and 4 at 3.03 Å) [LaSe₆ octahedron, angles 85 to 95°]", "U": "6 Se at 2.98 Å [USe₆ octahedron, angles 86 to 94°]", "Se1": "3 La at 3.02 Å and 3 Rb at 3.45 Å", "Se2": "1 U at 2.98 Å, 2 La at 3.03 Å and 3 Rb (2 at 3.44 and 1 at 3.48 Å)"}, "lowest_mixture_of_other_formulas": [{"formula": "RbLaSe2", "space_group": "R-3m", "share_of_atoms": 0.75, "formation_energy_eV_per_atom": -2.088, "structure_is_from": "the Materials Project"}, {"formula": "RbUSe2", "space_group": "R-3m", "share_of_atoms": 0.25, "formation_energy_eV_per_atom": -1.616, "structure_is_from": "Alexandria"}], "energy_above_that_mixture_meV_per_atom": 1}, "structure": {"cell": {"a": 8.822, "c": 23.681}, "sites": [["Rb", "3a", 0, 0, 0], ["Rb", "9e", 0.5, 0, 0], ["La", "9d", 0.5, 0, 0.5], ["U", "3b", 0, 0, 0.5], ["Se", "6c", 0, 0, 0.2353], ["Se", "18h", 0.1642, 0.8358, 0.568]], "relaxed_in": "r²SCAN+rVV10", "before_relaxation": {"source": "a calculated one from the Alexandria database", "space_group": "R-3m", "cell": {"a": 8.876, "c": 23.987}, "sites": [["Rb", "3a", 0, 0, 0], ["Rb", "9e", 0.5, 0, 0], ["La", "9d", 0.5, 0, 0.5], ["U", "3b", 0, 0, 0.5], ["Se", "6c", 0, 0, 0.2344], ["Se", "18h", 0.1626, 0.8374, 0.5665]]}}, "notes_on_the_results": {"notes": ["Through its 6 Se, La shares edges with 4 La and 2 U. Through its 6 Se, U shares edges with 6 La. That count leaves out Rb.", "The magnetic order is undecided, since the orders that were compared may have ended in different structures or states.", "Spin–orbit coupling changes the gap by at most a third, and on average narrows the direct gaps by under a third of the least one, so the bands are taken not to be inverted by it. Its band edges weren't searched for again with spin–orbit coupling, so its gap with that may be too wide."]}, "run_times": {"relaxation_and_ground_state": ["The learned potential PET-OMat, first guess at the structure, which DFT may not use (16 atoms): 12 s on 4 vCPUs (Intel Xeon).", "r²SCAN+rVV10 single point (16 atoms, 25 k-points, spin-polarised): 2.5 min on 4 vCPUs (Intel Xeon).", "r²SCAN+rVV10 single point, 7 runs (spin-polarised): from 34 s (16 atoms, 50 k-points, light settings) to 2.8 min (32 atoms, 32 k-points, light settings) on 16 vCPUs, summing to 8.7 min.", "r²SCAN+rVV10 single point (32 atoms, 64 k-points, spin-polarised): 18 min on 32 vCPUs (Intel Xeon).", "r²SCAN+rVV10 relaxation (16 atoms, 50 k-points, spin-polarised, 6 steps): 3.8 min on 16 vCPUs (Intel Xeon).", "r²SCAN+rVV10 single point (16 atoms, 50 k-points, light settings): 17 s on 4 vCPUs (Intel Xeon).", "r²SCAN+rVV10 single point with band energies, 2 runs (32 atoms, 64 k-points, spin-polarised): 24 min (bands at 54 k-points) and 39 min (bands at 27 k-points) on 32 vCPUs (Intel Xeon).", "r²SCAN+rVV10 single point with band energies (32 atoms, 15 k-points, bands at 11 k-points, spin-polarised): 19 min on 16 vCPUs (Intel Xeon).", "r²SCAN+rVV10+SOC single point with band energies (32 atoms, 15 k-points, bands at 11 k-points): 3.6 min on 16 vCPUs (Intel Xeon).", "Together these used 53 vCPU-hours."]}}